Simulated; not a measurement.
{"formula": "K2W2O7", "space_group": "P2_1/c", "property": "elastic stiffness", "method": {"name": "r²SCAN, from the stresses under strains of about 1% with the atoms relaxed, at 0 K", "program": "dft", "known_error": "In our tests of r²SCAN on semiconductors and insulators without moments, the bulk modulus was typically 6% from the measured one (167 crystals), and the shear modulus 4%, mostly too high (57)."}, "notes": ["The constants are the independent ones, in Voigt's notation, with x along a and y in the plane of a and b.", "The first three moduli are a polycrystal's, as Hill's means of Reuss's and Voigt's bounds, and they give the sound speeds and the Debye temperature. The hydrostatic bulk modulus is a single crystal's, in the limit of zero pressure. The minimum conductivity is Cahill's estimate of what vibrations alone would carry in the same solid fully disordered, at high temperature, and isn't the crystal's.", "An elastically stable crystal can still have unstable vibrations.", "The values leave out spin–orbit coupling.", "The remaining notes are on the crystal's structure and ground state.", "The measured crystal that matches it was made under high pressure, and may be only metastable at normal pressure.", "The gap in r²SCAN is typically 20 to 30% too narrow, by our tests."], "structure": {"cell": {"a": 3.899, "b": 13.696, "c": 6.003, "beta": 90.39}, "sites": [["K", "4e", 0.4879, 0.1677, 0.1707], ["W", "4e", 0.0492, 0.5667, 0.7834], ["O", "2a", 0, 0, 0], ["O", "4e", -0.0039, 0.0819, 0.4116], ["O", "4e", -0.0048, 0.1879, 0.8116], ["O", "4e", 0.4898, 0.056, 0.7243]], "relaxed_in": "r²SCAN", "starting_structure": "a measured one from the Crystallography Open Database"}, "values": {"bulk_modulus_GPa": 60.0, "shear_modulus_GPa": 32.4, "young_modulus_GPa": 82.3, "poisson_ratio": 0.27, "elastically_stable": true, "elastic_constants_GPa": {"C11": 156, "C12": 26.7, "C13": 61.2, "C22": 61.5, "C23": 31.0, "C33": 157, "C44": 25.5, "C55": 57.7, "C66": 15.3, "C15": 7.0, "C25": -2.7, "C35": -0.5, "C46": -1.0}, "density_g_per_cm3": 5.78, "hydrostatic_bulk_modulus_GPa": 52.0, "bulk_modulus_bounds_GPa": [52.0, 68.0], "shear_modulus_bounds_GPa": [28.0, 36.7], "universal_anisotropy_index": 1.9, "bulk_over_shear_modulus": 1.85, "young_moduli_along_x_y_z_GPa": [127, 53.6, 126], "linear_compressibilities_along_x_y_z_per_TPa": [3.1, 13.7, 2.45], "longitudinal_sound_speed_km_per_s": 4.23, "transverse_sound_speed_km_per_s": 2.37, "mean_sound_speed_km_per_s": 2.63, "debye_temperature_K": 321, "minimum_lattice_thermal_conductivity_W_per_m_K": 0.84}, "ground_state": {"method": "r²SCAN", "program": "dft", "energy_above_hull_meV_per_atom": 0, "magnetic_order": "none"}, "run_times": {"this_property": ["r²SCAN relaxation in a fixed cell for the elastic constants, 9 runs (22 atoms, 64 k-points): from 14 s (4 steps) to 32 s (6 steps) on 16 vCPUs (AMD EPYC), summing to 3.5 min."]}}